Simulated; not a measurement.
{"formula": "Au5Zn2Ga2", "space_group": "C2/m", "property": "optical response and colour of a metal", "method": {"name": "r²SCAN", "program": "dft", "known_error": "In our tests on 21 metals, its reflectance near 633 nm missed the measured one by 4 percentage points in the median, but by 19 to 28 in copper, TiN and AuAl₂, and in an earlier test by 38 in VN."}, "notes": ["The spectrum is that of independent particles, without local fields or spin–orbit coupling. The free electrons' damping isn't calculated, but taken as 0.1 eV. The transitions between bands are smeared by 0.1 eV, and their lifetimes, which would smooth peaks and dips, are left out.", "A reflectance is a flat surface's at normal incidence, and the colour is that of its mirror reflection in daylight. They and ε are means over polarisations. The film is free-standing and has that mean ε, and the sunlight is AM1.5G. The sphere is far smaller than the wavelength, and a value for a range is a mean over photon energy.", "r²SCAN puts the filled d bands of Au too high, so any transitions from them begin too low, in a true metal by some tenths of an eV.", "The lowest plasmon is taken as the first energy at which ε₁ rises through zero with an ε₂ under 2, or under 5 if that zero is sharp. The strongest peak of energy loss can lie far higher. Over 8 eV ε₁ often grazes zero, so the plasmon can be many eV wide, and another zero could have counted. Its energy hasn't been tested against measurement."], "caution": "The crystal's structure or ground state is in some doubt; see the notes after the results.", "structure": {"cell": {"a": 13.57, "b": 3.555, "c": 6.77, "beta": 92.51}, "sites": [["Au", "2a", 0, 0, 0], ["Au", "4i", 0.1706, 0, 0.7813], ["Au", "4i", 0.3444, 0, 0.5647], ["Zn", "4i", 0.4766, 0, 0.2966], ["Ga", "4i", 0.1796, 0, 0.1647]], "relaxed_in": "r²SCAN", "starting_structure": "a calculated one from the Alexandria database"}, "values": {"unscreened_plasma_energy_of_free_electrons_eV": 6.06, "least_unscreened_plasma_energy_over_polarisations_eV": 5.59, "polarisation_of_plasmon_and_onset": "in the direction in which the crystal conducts best", "lowest_plasmon_eV": 10.71, "interband_onset_eV": null, "reflectance_percent": {"450 nm": 68, "550 nm": 69, "633 nm": 70, "650 nm": 70}, "permittivity_at_633_nm": {"ε1": -14, "ε2": 19}, "interband_ε2": {"0.5 eV": 123, "0.75 eV": 68, "1 eV": 42, "1.25 eV": 30, "1.5 eV": 22, "2 eV": 18, "3 eV": 8.3, "5 eV": 4.7}, "plasmonic_quality_−ε1/ε2_at_633_nm": 0.75, "colour_CIELAB": {"L*": 87, "a*": 0, "b*": 1, "C*": 1}, "sunlight_absorbed_by_an_opaque_piece_percent": 25, "daylight_through_a_10_nm_film_percent": 23, "width_of_hyperbolic_range_eV": 0.0, "absorption_of_a_small_sphere_in_water_um2_per_um3": {"400 to 700 nm": 16, "700 to 1350 nm": 3.1}, "mean_interband_ε2_from_800_to_2500_nm": 50}, "ground_state": {"method": "r²SCAN", "program": "dft", "energy_above_hull_meV_per_atom": 25, "magnetic_order": "none"}, "notes_on_the_results": {"notes": ["The free electrons' plasma energy is 6.06 eV (6.5 at 32° from a, 6.1 along b and 5.6 at 30° from c). The plasmon is given for light polarised in the direction in which the crystal conducts best. With the transitions between bands, the lowest plasmon lies at 10.71 eV, where that polarisation's ε₁ rises through zero and ε₂, with the free electrons' part, is 2.0.", "For light polarised in the direction in which the crystal conducts best, the ε₂ of the transitions between bands is already over 1 at 0.3 eV, the lowest energy that is looked at, so no onset is given. A clear window, in which it stays under 1 just above the plasmon, is looked for only where the plasmon lies under 5 eV.", "At 633 nm, by axis, ε is −18 + 18i nearly perpendicular to the ab plane, −16 + 17i at 5° from a and −8.4 + 21i along b. Depending on the polarisation, the reflectance runs from 63 to 74%, a contrast of 10 points by the unrounded values.", "The absorption of a small sphere of it in water has no strong, clear peak between 0.5 and 5 eV, but rises to 109 μm² per μm³ by 5 eV. The sphere's plasmon needs ε₁ near −3.5 and a small ε₂.", "The remaining notes are on the crystal's structure and ground state.", "The crystal's relaxation moved far from the starting structure."]}, "run_times": {"this_property": ["r²SCAN single point with independent-particle optics (9 atoms, 384 k-points, 124 bands, k·p interpolation between the k-points): 2.9 min on 4 vCPUs (AMD EPYC)."]}}